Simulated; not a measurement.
{"formula": "Pd4Al3", "space_group": "R-3", "property": "optical response and colour of a metal", "method": {"name": "r²SCAN", "program": "dft", "known_error": "In our tests on 21 metals, its reflectance near 633 nm missed the measured one by 4 percentage points in the median, but by 19 to 28 in copper, TiN and AuAl₂, and in an earlier test by 38 in VN."}, "notes": ["The spectrum is that of independent particles, without local fields or spin–orbit coupling. The free electrons' damping isn't calculated, but taken as 0.1 eV. The transitions between bands are smeared by 0.1 eV, and their lifetimes, which would smooth peaks and dips, are left out.", "A reflectance is a flat surface's at normal incidence, and the colour is that of its mirror reflection in daylight. They and ε are means over polarisations. The film is free-standing and has that mean ε, and the sunlight is AM1.5G. The sphere is far smaller than the wavelength, and a value for a range is a mean over photon energy. The dip is the lowest clear local minimum from 390 to 750 nm, and its place is only rough.", "The lowest plasmon is taken as the first energy at which ε₁ rises through zero with an ε₂ under 2, or under 5 if that zero is sharp. The strongest peak of energy loss can lie far higher. Over 8 eV ε₁ often grazes zero, so the plasmon can be many eV wide, and another zero could have counted. Its energy hasn't been tested against measurement."], "values": {"unscreened_plasma_energy_of_free_electrons_eV": 5.98, "least_unscreened_plasma_energy_over_polarisations_eV": 5.67, "polarisation_of_plasmon_and_onset": "none, as they are those of the mean ε", "lowest_plasmon_eV": 16.99, "interband_onset_eV": null, "reflectance_percent": {"450 nm": 38, "550 nm": 58, "633 nm": 70, "650 nm": 72}, "permittivity_at_633_nm": {"ε1": -8.8, "ε2": 6.8}, "dip_in_reflectance": {"wavelength_nm": 390, "reflectance_percent": 26}, "interband_ε2": {"0.5 eV": 90, "0.75 eV": 28, "1 eV": 14, "1.25 eV": 8.7, "1.5 eV": 6.9, "2 eV": 6.3, "3 eV": 4.9, "5 eV": 6.2}, "plasmonic_quality_−ε1/ε2_at_633_nm": 1.3, "colour_CIELAB": {"L*": 81, "a*": 2, "b*": 21, "C*": 21}, "sunlight_absorbed_by_an_opaque_piece_percent": 28, "daylight_through_a_10_nm_film_percent": 50, "width_of_hyperbolic_range_eV": 0.0, "absorption_of_a_small_sphere_in_water_um2_per_um3": {"400 to 700 nm": 36, "700 to 1350 nm": 3.2}, "mean_interband_ε2_from_800_to_2500_nm": 22}, "structure": {"cell": {"a": 11.414, "c": 5.328}, "sites": [["Pd", "3a", 0, 0, 0], ["Pd", "3b", 0, 0, 0.5], ["Pd", "18f", 0.0495, 0.2504, 0.1769], ["Al", "18f", 0.0464, 0.2295, 0.6851]], "relaxed_in": "r²SCAN", "starting_structure": "a calculated one from the Alexandria database"}, "ground_state": {"method": "r²SCAN", "program": "dft", "energy_above_hull_meV_per_atom": 51, "magnetic_order": "none"}, "notes_on_the_results": {"notes": ["The free electrons' plasma energy is 5.98 eV (6.1 across c and 5.7 along c). The mean ε₁ first rises through zero at 2.93 eV, but with an ε₂ of 5.0 that is too damped to count as a plasmon. The lowest zero that is sharp, or has little loss, is the plasmon at 16.99 eV.", "Up to 8 eV, the mean ε₂ of the transitions between bands has a local peak of 8.4 at 3.8 eV. It is already over 1 at 0.3 eV, the lowest energy that is looked at, so no onset is given. A clear window, in which it stays under 1 just above the plasmon, is looked for only where the plasmon lies under 5 eV.", "At 633 nm, depending on the polarisation, it reflects 71% across c and 68% along c, a contrast of 2 points by the unrounded values.", "Between 0.5 and 5 eV, a small sphere of it in water absorbs with its most prominent peak at 2.65 eV, where its cross-section for each volume is 49 μm² per μm³ and ε is −1.9 + 5.3i for the polarisation that absorbs most. By 5 eV that cross-section has risen further, to 59. The sphere's plasmon needs ε₁ near −3.5 and a small ε₂."]}, "run_times": {"this_property": ["r²SCAN single point with independent-particle optics (14 atoms, 320 k-points, 185 bands, k·p interpolation between the k-points): 51 s on 16 vCPUs (AMD EPYC)."]}}